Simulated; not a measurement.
{"step": "Pt(CH3)2(cod)* → Pt(CH2)(CH3)(cod)* + H*", "abbreviations": {"cod": "1,5-cyclooctadiene, C8H12"}, "face": "PtSi(011)", "about": "Part of a network of reactions for the thermal atomic layer deposition of PtSi on itself. The slab was cut from the crystal at rev-vdW-DF2's lattice (a = 5.657, b = 3.626, c = 5.967 Å), and is 8.2 Å thick, with its lowest 50% of atoms held and Si outermost. In rev-vdW-DF2 it had the lowest surface energy of 37 endings of 9 low-index faces that aren't polar, each in its smallest cell, at chemical potentials midway between those of the film's equilibria with its two neighbouring solids. In rev-vdW-DF2's tests of this slab with Cl, CO and an adatom, a finer k-mesh than the energies' moved an energy of adsorption by up to 0.02 eV (1.4%), and more held layers by 0.11 eV (9.7%), where the percentages are of those energies' mean size.", "method": "Plane-wave PAW DFT in our DFT code. rev-vdW-DF2 made the structures and vibrations, from starts that learned potentials proposed, and r²SCAN+rVV10, optB88-vdW and RPBE are single points on those structures. optB88-vdW is close kin to rev-vdW-DF2, so their agreement shows little, and RPBE has no dispersion, so it binds large fragments too weakly. A star marks what is adsorbed. Each fragment is alone in its cell on a clean face, where a film that grows is crowded and rough. Energies are electronic, with no zero-point energy unless they say so. The slab is Pt48Si48, with its lowest 48 atoms held, in a cell of 1.58 nm² by 27.5 Å, with a dipole correction. Its k-mesh is 2×2 shifted for structures and 2×2 shifted for energies, which are extrapolated from a Gaussian smearing of 0.2 eV. Each energy had a search for lower electronic states. rev-vdW-DF2's also tested for a magnet, and the other methods have spin only where it found one. Wavenumbers are with the slab held still, so by the reduced mass the stretch of a bond to one of its atoms is too low, by up to about half where that atom is much the lighter. Reactants and products are each at their lowest found, and apart, from runs that aren't among those timed here. For a metal complex that any cycle doses, a whole silane, H2, O2, O3 and N2O, that is only among the forms in which it lands from the gas. Free molecules and solids were relaxed in rev-vdW-DF2 too, in cells and meshes of their own, and each method has one cutoff for them and the slab. Atoms count as bonded within 1.22 times the sum of their covalent radii plus 0.1 Å, and hollows of different stacking aren't told apart.", "search": "The learned potential PET-MAD began 18 scans and 40 guesses with the bonds half made, and refined the lowest, which it also tried at 24 other places. Another learned potential climbed from 32 copies of the lowest tops. DFT tried 3 of the lowest paths, and a lower one may exist. Moves between sites and conformers are taken to be faster than the step. One calculator jumped between all these structures, which is the likely cause of any warning on its trajectory's energy.", "known_errors": ["Against 15 barriers of small molecules on Ru, Rh, Ir and NiAl, derived from measurements (three are those of functionals that match molecular beams, one of them RPBE), the mean absolute error was 0.41 eV (46% of the mean size) in rev-vdW-DF2, 0.50 (55%) in r²SCAN+rVV10, 0.35 (39%) in optB88-vdW and 0.16 (18%) in RPBE. On average rev-vdW-DF2 put the 7 from the gas 0.56 eV (77%) too low, the 5 splittings on the surface 0.29 eV (31%) too low and the 3 recombinations 0.28 eV (22%) too high. In rev-vdW-DF2, 29 differences between them of over 0.2 eV (0.87 on average) were 58% off, and 86% had the right sign. So rev-vdW-DF2 missed our pass mark (0.2 eV and 25%, with differences under 50% off and 85% right in sign). RPBE met it. Trends between faces are barely tested. No measured case had a halogen, a precursor or a large ligand, or was on Mo or a silicide.", "In all 26 whole reactions that were checked against tabulated enthalpies (of metal halides, carbonyls and RuO₄), all four methods put the way from the gaseous precursor to the film too far uphill, by a mean 1.6 to 1.9 eV a molecule (47% to 57% of the mean size). Their spread doesn't show this error, and how it's shared among the steps is unknown.", "A random 162 steps were searched again on PET-MAD alone, about three times as hard and from another seed. In rev-vdW-DF2 its top was over 0.1 eV lower (about 14% of a typical barrier) in 24, and that much higher in 11. Only 10 of the lower ones were converged saddles that lead to the products, and those were at most 0.5 eV lower.", "As a test of the program alone, VASP made r²SCAN+rVV10 single points on the same structures for 1099 steps of smaller fragments without spin. Its barriers differed from our DFT code's by a mean 0.004 eV (0.6% of their mean size), and by at most 0.03."], "outcome": "The top is a saddle that was converged on DFT's forces, with a negative curvature along its mode. DFT relaxations from its two sides gave the structures before and after it. Those could stop at 0.05 eV/Å, so either may be a shelf and no true minimum.", "top_above_the_reactants_eV": {"rev-vdW-DF2": 1.26, "r²SCAN+rVV10": 1.29, "optB88-vdW": 1.25, "RPBE": 1.26, "range": "0.04 eV, 3% of their mean size (0.04 eV without RPBE)"}, "top_above_the_free_molecule_eV": {"rev-vdW-DF2": -0.77, "r²SCAN+rVV10": -1.2, "optB88-vdW": -0.88, "RPBE": 1.03, "range": "2.23 eV, 230% of their mean size (0.43 eV without RPBE)", "signs": "differ, but only by RPBE's"}, "reaction_energy_eV": {"rev-vdW-DF2": -0.79, "r²SCAN+rVV10": -1.11, "optB88-vdW": -0.69, "RPBE": -0.63, "range": "0.48 eV, 60% of their mean size (0.42 eV without RPBE)", "signs": "agree"}, "rates": {"about": "By transition-state theory, at kT/h over the highest in free energy of the top and the two sides, with no tunnelling, diffusion or count of equivalent paths. Where two fragments meet, a constant is per site, and is to be multiplied by both coverages. The adsorbate's atoms vibrate harmonically on a rigid slab, with imaginary modes and those under 50 cm⁻¹ raised to that, which understates the entropy of what is loosely bound.", "°C": [200, 300, 400], "forward": {"rev-vdW-DF2_zero_point_change_to_the_top_eV": -0.17, "rev-vdW-DF2_prefactor_over_the_top_at_300_°C_per_s": "4.5e+12", "log10_rate_constant_per_s": {"rev-vdW-DF2": [0.9, 3.0, 4.5], "r²SCAN+rVV10": [0.6, 2.8, 4.3], "optB88-vdW": [1.1, 3.1, 4.6], "RPBE": [1.0, 3.1, 4.5], "range": [0.5, 0.3, 0.3], "range_without_RPBE": [0.5, 0.3, 0.3]}}, "backward": {"rev-vdW-DF2_zero_point_change_to_the_top_eV": -0.08, "rev-vdW-DF2_prefactor_over_the_top_at_300_°C_per_s": "2.5e+13", "log10_rate_constant_per_s": {"rev-vdW-DF2": [-7.7, -3.9, -1.3], "r²SCAN+rVV10": [-11.4, -7.0, -3.9], "optB88-vdW": [-6.5, -2.9, -0.5], "RPBE": [-6.0, -2.5, -0.1], "range": [5.4, 4.5, 3.8], "range_without_RPBE": [4.9, 4.1, 3.4]}}, "from_the_gas": {"about": "Of an ideal gas that is trapped at every collision, and then either leaves or takes this step, on 15 sites a nm².", "collisions_per_site_and_s_at_10_Pa": [4400.0, 4000.0, 3700.0], "log10_chance_per_collision": {"rev-vdW-DF2": [0.0, 0.0, -0.1], "r²SCAN+rVV10": [0.0, 0.0, 0.0], "optB88-vdW": [0.0, 0.0, 0.0], "RPBE": [-15.7, -14.0, -12.6], "range": [15.7, 14.0, 12.6], "range_without_RPBE": [0.0, 0.0, 0.1]}}}, "in_rev-vdW-DF2": {"apart": {"Pt(CH3)2(cod)*": "Pt to 1 Si; C to 1 Si", "Pt(CH2)(CH3)(cod)*": "Pt to 2 Pt and 2 Si; C to 1 Si (×3)", "H*": "H to 1 Si"}, "along_the_path": {"before": {"eV_against_the_top_on_the_structures_mesh": -1.19, "parting_C6–H8_Å": 1.1, "bonded": "Pt to 1 Si; C to 1 Si"}, "top": {"eV_against_the_top_on_the_structures_mesh": 0.0, "parting_C6–H8_Å": 2.02, "bonded": "Pt to 1 Si; H to 1 Si; C to 1 Si"}, "after": {"eV_against_the_top_on_the_structures_mesh": -1.28, "parting_C6–H8_Å": 3.19, "bonded": "Pt to 1 Si; C to 1 Pt and 1 Si; H to 1 Si; C to 1 Si"}}, "at_the_top": {"bonds_to_the_slab_Å": {"Pt1–Si(s)": [2.32], "H8–Si(s)": [1.54], "C10–Si(s)": [1.92]}, "own_bonds_Å": {"Pt1–C2": 2.1, "Pt1–C6": 2.01, "Pt1–C12": 2.17, "C10–C12": 1.55, "C12–C14": 1.54, "C14–C17": 1.56, "Pt1–C20": 2.29, "C17–C20": 1.52, "Pt1–C22": 2.4, "C20–C22": 1.39, "C22–C24": 1.5, "C10–C27": 1.54, "C24–C27": 1.53}, "bader_charge_e": -1.5, "bader_charges_e": {"Pt1": 0.02, "C2": -0.12, "C6": -0.21, "C10": -0.62, "C12": -0.13, "C14": 0.04, "C17": 0.04, "C20": -0.08, "C22": -0.07, "C24": 0.03, "C27": 0.05}, "work_function_eV": {"clean": 5.07, "with_it": 4.29}, "largest_move_of_a_slab_atom_Å": 0.1, "wavenumbers_cm-1": "472i 36 51 62 93 114 132 155 171 177 193 203 218 244 247 261 302 333 345 393 464 479 501 541 547 615 642 655 679 738 767 771 784 796 826 845 850 859 867 929 956 964 989 1000 1048 1063 1089 1111 1143 1164 1194 1200 1214 1226 1256 1270 1303 1309 1331 1343 1361 1375 1382 1387 1410 1426 1434 1460 1519 1756 2818 2868 2884 2884 2911 2914 2931 2935 2946 2954 2962 2989 2998 3022 3028 3028 3059", "structure_Å": "Pt1 0.00 0.00 2.31; C2 1.75 -1.14 2.15; H3 1.58 -2.15 1.74; H4 2.10 -1.22 3.19; H5 2.51 -0.63 1.54; C6 -0.98 -1.71 2.67; H7 -1.81 -1.78 3.40; H8 -2.50 -2.31 1.48; H9 -0.55 -2.71 2.46; C10 0.88 3.14 1.91; H11 1.69 3.84 2.21; C12 1.23 1.77 2.54; H13 2.24 1.50 2.20; C14 1.27 1.87 4.08; H15 1.87 1.03 4.46; H16 1.79 2.80 4.41; C17 -0.13 1.81 4.77; H18 -0.50 2.82 4.99; H19 -0.02 1.31 5.75; C20 -1.18 1.07 3.96; H21 -1.65 0.21 4.45; C22 -1.78 1.54 2.81; H23 -2.64 0.97 2.44; C24 -1.69 2.92 2.22; H25 -2.55 3.49 2.65; H26 -1.93 2.84 1.15; C27 -0.44 3.77 2.39; H28 -0.61 4.72 1.83; H29 -0.31 4.08 3.44; Si(s) -0.08 -0.08 -0.01; Si(s) -2.49 -2.63 -0.02; Si(s) 1.14 3.18 0.00"}}, "doubts": ["Some of these results are doubtful; see the notes after them."], "notes_on_the_results": {"doubts": ["On PET-MAD the molecule broke as it landed in 43 of 112 tries, so it probably also has a faster way to split than this one."]}, "run_times": ["a search for a fragment's poses with the learned potential PET-MAD (125 atoms): 1,815 s on 16 vCPUs (Intel Xeon).", "a search for a step's saddles with the learned potential PET-MAD (125 atoms): 2,269 s on 16 vCPUs (Intel Xeon).", "rev-vdW-DF2 search for a saddle and its ends in our DFT code, with the learned potential PET-MAD choosing the steps, 2 runs (125 atoms): 882 to 2,855 s each on 16 vCPUs (AMD EPYC).", "rev-vdW-DF2 relaxation of a slab in our DFT code (96 atoms): 43 s on 16 vCPUs (AMD EPYC).", "rev-vdW-DF2 single point on a slab in our DFT code, with a search for lower electronic states, 3 runs (96 to 125 atoms): 36 to 757 s each on 16 vCPUs (AMD EPYC, Intel Xeon).", "r²SCAN+rVV10 single point on a slab in our DFT code, with a search for lower electronic states, 2 runs (96 to 125 atoms): 139 to 180 s each on 16 vCPUs (AMD EPYC).", "optB88-vdW single point on a slab in our DFT code, with a search for lower electronic states, 2 runs (96 to 125 atoms): 39 to 67 s each on 16 vCPUs (AMD EPYC).", "RPBE single point on a slab in our DFT code, with a search for lower electronic states, 2 runs (96 to 125 atoms): 25 to 206 s each on 16 vCPUs (AMD EPYC, Intel Xeon).", "searches for saddles and their ends with a learned potential, and not DFT (125 atoms): 33 s on one shared H100.", "rev-vdW-DF2 force constants of an adsorbate by finite differences in our DFT code, 5 runs (125 atoms): 2,140 to 3,726 s each on 16 vCPUs (AMD EPYC, Intel Xeon)."]}